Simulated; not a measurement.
{"formula": "Ba2BiIrO6", "space_group": "P-1", "property": "magnetic ground state among collinear orders", "method": {"name": "r²SCAN", "program": "dft", "known_error": "On insulators without a U in our tests, it told rightly whether a magnet has a net moment or is an antiferromagnet in 124 of 135, missed measured ordered moments by 0.4 μB on average, and gave an order to 9 of 22 that really have none."}, "notes": ["The moments are spins alone, and a site's is that within a sphere whose radius is about 0.4 of its atom's shortest bond. That holds only a third to three quarters of a 4d or 5d ion's spin.", "A label such as O2 counts that element's sites, in the structure's order.", "The values with spin–orbit coupling rest on a further run, with no atom moved and the spins started along c. All the others leave it out.", "The crystal's structure is within 0.1 Å of space group R-3.", "The ground state's two gaps alone don't show whether spin–orbit coupling has inverted the bands.", "The magnetic orders were compared without spin–orbit coupling, which is strong on Ir, and can change which is lowest."], "caution": "Some of these results are doubtful; see the notes after them.", "structure": {"cell": {"a": 5.953, "b": 5.959, "c": 5.962, "alpha": 60.95, "beta": 60.95, "gamma": 60.96}, "sites": [["Ba", "2i", 0.2514, 0.2514, 0.2515], ["Bi", "1a", 0, 0, 0], ["Ir", "1h", 0.5, 0.5, 0.5], ["O", "2i", 0.2287, 0.3105, 0.7302], ["O", "2i", 0.2651, 0.7761, 0.687], ["O", "2i", 0.3132, 0.7272, 0.2241]], "relaxed_in": "r²SCAN", "starting_structure": "a calculated one from the Materials Project"}, "values": {"magnetic_order": "antiferromagnetic", "kind_of_order_is_decided_in_this_method": true, "net_moment_μB_per_formula_unit": 0.0, "site_moments_μB": {"Ir": [0.85, -0.85], "O2": [0.09, -0.09], "O3": [0.1, -0.1], "O1": [0.11, -0.11]}, "with_spin_orbit": {"sizes_of_spin_moments_μB": {"Ir": 0.72}}, "without_it_on_the_same_k_points": {"sizes_of_spin_moments_μB": {"Ir": 0.85}}, "list_of_orders": [{"order": "the ground state's order (spins opposed in 1/3 of the Ir–Ir pairs at 5.96 Å)", "energy_meV_per_magnetic_atom": -1.0}, {"order": "parallel spins", "energy_meV_per_magnetic_atom": 0}, {"order": "spins opposed in all of the Ir–Ir pairs at 5.96 Å", "energy_meV_per_magnetic_atom": 7.8}, {"order": "spins opposed in 5/6 of the Ir–Ir pairs at 5.96 Å", "energy_meV_per_magnetic_atom": 10.4}]}, "ground_state": {"method": "r²SCAN", "program": "dft", "energy_above_hull_meV_per_atom": 20}, "notes_on_the_results": {"notes": ["By their coarse meshes of k-points, the list's energies can be several meV off.", "Spins are opposed in 1/3 of the Ir–Ir pairs at 5.96 Å and in 2/3 at 6.04 Å. The spins form alternating (100) layers, 4.9 Å apart.", "This is the lowest state found from six collinear starts. The list's distances and energies, per Ir, are from rougher runs with fewer k-points, on the structure relaxed from parallel spins. With the two compared states relaxed and with the full k-points, this state lies 2.9 meV per Ir below parallel spins. The list leaves out further states, from +13.0 up.", "Without a U, the gap in r²SCAN of a compound with moments on an open d shell can be several times too narrow."]}}